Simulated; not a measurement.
{"property": "hyperfine couplings of a paramagnetic defect, as ESR and ENDOR would see them", "host": "wurtzite GaN", "formula": "GaN", "defect": "Be on a site of Ga next to In on a site of Ga", "symbol": "Be_Ga–In_Ga", "charge": 0, "spin_S": "1/2", "method": "Every coupling is calculated by DFT, and not measured, in the plane-wave PAW program VASP 6.6.1 (a patched build), with the tensors as in Szász, Hornos, Marsman and Gali (Phys. Rev. B 88, 075202). Each is under its method's name: the screened hybrid HSE06; DD-PBE0, an unscreened hybrid with a share of 1/ε∞ = 0.184 of exact exchange (with ε∞ from r²SCAN in our DFT code); the meta-GGA r²SCAN; or the GGA PBEsol. With less exact exchange a trapped carrier tends to spread further. The cell has 156 sites, on r²SCAN's lattice from our DFT code, with the Γ point alone, a cutoff of 405 eV and the PAW files Be_sv, Ga_d_GW, In_d and N. The starting structure and the spin came from an earlier search over sites, shapes and spins, in r²SCAN and HSE06 in our DFT code. HSE06 relaxed it at that spin, aiming at forces under 0.05 eV/Å. Each method was then made self-consistent at that one structure and spin, from HSE06's orbitals. To show the one k-point's error, which is probably smaller in the hybrids, PBEsol was also run on a 2×2×2 Monkhorst–Pack mesh. The contact term includes VASP's perturbative term for the core's polarisation at N, which VASP finds with a GGA's potential in every method. It leaves out the frozen core's polarisation at Ga and In. The calculation is scalar-relativistic, with no spin–orbit coupling, and so has no g shift and no orbital term. It has no vibrations either. Nuclear spins, moments and abundances are from EasySpin's table, after Stone (IAEA INDC(NDS)-0658 and 0650).", "lab_check": "For nuclei other than transition-metal guests' own, the method passed its check against 73 measured couplings of 45 centres: HSE06's median error in a coupling's size was 7%, with 65 within 30%. DD-PBE0's was 7%, r²SCAN's 10% and PBEsol's 19%. HSE06's median error in 16 measured quadrupole couplings' sizes was 8%, and 58 of 71 centres had the point group of their source's model. Signs weren't checked, and many of the measured values were read from abstracts or from others' tables. Another 8 measured centres have no finished calculation.", "known_error": "In tests in HSE06 on a few centres, the largest coupling of the atom with the most spin changed by up to 7% in a cell twice as large (5 centres, in SiC, AlN, Si₃N₄ and HfO₂), by up to 3% with a higher cutoff and finer grids (9 centres), and by under 1% when relaxed further (10). In the first two of those tests, weaker couplings changed by up to 11% and 6%. All of those were at the Γ point. For five more centres in smaller cells of InGaZnO₄, In₂O₃ and ZnO, three of them at a mean-value point, the higher cutoff and finer grids changed none by over 4%. In narrower gaps the spin reaches further, and the errors are larger: for Se⁺ in Si, in PBEsol, 512 sites on a mesh changed the nearest Si's coupling by about 20%, and a weaker one by over a factor of two. Each PAW file was tested on a few small radicals or free ions, against all-electron X2C in PySCF in the same functional, with the coupling's operator by our own code. Each isotope below has VASP's error in a for the worst test with s-like spin, and for the worst with pure p or d spin, whose a comes from polarisation alone, where there was such a test. Those errors are percentages of the all-electron HSE06 value, and a positive one lies on the side away from zero. With p or d spin, much of r²SCAN's and PBEsol's difference from HSE06 in a is this error in the core's treatment, so b and the atoms' spins compare the functionals more fairly. The field gradients weren't tested in that way. Quadrupole couplings of B, Zn, Ga, Ge and In may be somewhat off. Searching 61 defects again, with three times the random moves, found a lower state at 7 of their 183 stable charges (4%).", "definitions": "Couplings are for H = S·A·I, with the state's whole spin S, and include the sign of the isotope's magnetic moment. The isotropic part a is the contact term. The axial part b is half of the dipolar principal value of largest size, so an axial tensor has a + 2b along its axis and a − b across it. At g = 2, 28.0 MHz splits a line by 1 mT. Vzz is the electric field gradient's principal value of largest size, and η is |Vxx − Vyy|/|Vzz|. In the methods other than HSE06, b and Vzz are from the principal values whose axes lie nearest to HSE06's. An atom's spin is the net spin, in electrons, of all the space that is nearer to it than to any other atom, so a vacancy's is shared among its neighbours. The parts by angular momentum are those within its PAW sphere, which misses much of a diffuse orbital and can take in some of a neighbour's. Places are in Å from the defect's middle. They and the axes are in the Cartesian frame of the primitive cell below. A small v is a vacancy.", "notes": ["The quadrupole coupling of Be may be somewhat too large, through its PAW file.", "In r²SCAN the a of Be is a little rough. "], "structure_in_HSE06": {"in_words": "One Be lies 0.47 Å from a 4-fold site of Ga, with 3 N at 1.68 to 1.72 Å. One In lies on a 4-fold site of Ga, with 4 N at 2.10 to 2.12 Å. Those two atoms are 3.20 Å apart.", "atoms_as_element_x_y_z_spin": ["Be -0.79 -1.37 -0.22 0.01", "In 0.79 1.37 0.22 0.00", "N -0.89 0.30 -0.44 0.02", "N -2.25 -2.22 -0.39 0.02", "N 0.72 -2.18 -0.38 0.02", "N 2.56 0.44 -0.45 0.00", "N 0.84 1.44 2.34 0.00", "N 0.83 3.38 -0.44 0.00", "N -0.75 -1.32 2.45 0.80"]}, "spin_on_all_atoms_by_element": {"HSE06": {"Be": 0.01, "Ga": -0.01, "In": 0.0, "N": 1.01}, "DD-PBE0": {"Be": 0.01, "Ga": -0.01, "In": 0.0, "N": 1.01}, "r²SCAN": {"Be": 0.0, "Ga": -0.02, "In": 0.0, "N": 1.02}, "PBEsol": {"Be": 0.0, "Ga": 0.0, "In": 0.0, "N": 0.99}, "PBEsol on the mesh": {"Be": 0.01, "Ga": 0.01, "In": 0.0, "N": 0.99}}, "isotopes": {"¹¹⁵In": {"I": "9/2", "γ/2π_MHz/T": 9.386, "Q_barn": 0.77, "natural_abundance_percent": 95.71, "tests_on_radicals": {"with s-like spin": {"all_electron_a_in_HSE06_MHz": 3007, "VASP's_error_percent": {"HSE06": -3, "r²SCAN": 0, "PBEsol": 1}}, "with pure p spin": {"all_electron_a_in_HSE06_MHz": -489, "VASP's_error_percent": {"HSE06": -3, "r²SCAN": 2, "PBEsol": -2}}, "VASP's_error_in_b_in_HSE06_percent": 0}}, "⁹Be": {"I": "3/2", "γ/2π_MHz/T": -5.983, "Q_barn": 0.0529, "natural_abundance_percent": 100.0, "tests_on_radicals": {"with s-like spin": {"all_electron_a_in_HSE06_MHz": -180, "VASP's_error_percent": {"HSE06": 0, "r²SCAN": -8, "PBEsol": 1}}, "VASP's_error_in_b_in_HSE06_percent": -4}}, "¹⁴N": {"I": "1", "γ/2π_MHz/T": 3.078, "Q_barn": 0.02044, "natural_abundance_percent": 99.632, "tests_on_radicals": {"with s-like spin": {"all_electron_a_in_HSE06_MHz": 127, "VASP's_error_percent": {"HSE06": 2, "r²SCAN": 13, "PBEsol": 5}}, "with pure p spin": {"all_electron_a_in_HSE06_MHz": 26.2, "VASP's_error_percent": {"HSE06": 6, "r²SCAN": 67, "PBEsol": 22}}, "VASP's_error_in_b_in_HSE06_percent": 3}}, "⁶⁹Ga": {"I": "3/2", "γ/2π_MHz/T": 10.248, "Q_barn": 0.171, "natural_abundance_percent": 60.108, "tests_on_radicals": {"with s-like spin": {"all_electron_a_in_HSE06_MHz": 1783, "VASP's_error_percent": {"HSE06": -1, "r²SCAN": -3, "PBEsol": 0}}, "with pure p spin": {"all_electron_a_in_HSE06_MHz": -310, "VASP's_error_percent": {"HSE06": 22, "r²SCAN": 31, "PBEsol": 5}}, "VASP's_error_in_b_in_HSE06_percent": -2}}}, "about_the_shells": "No symmetry was imposed on the runs. The approximate point group has those of the crystal's operations that keep the nearby atoms within 0.07 Å (0.2 Å in a flexible network, if its bonds match), and the main spins and their couplings within 15%, in HSE06 or on a mesh if one was run. Spins and tensors are averaged over it, since the supercell and its k-point often have less symmetry than the defect. Where they split like nuclei by more than that, the group found is too low. A shell is the nuclei of one element that lie about as far from the defect's middle and whose principal values match within about 5% of the largest, by symmetry or by chance. Its values are their mean, and its place, neighbours and axis are those of one of them. Only the defect's own atoms, those with the most spin and the most strongly coupled are given, and none that lies nearly as close to the defect's image in the next cell. The values are for one frozen structure, whose spin can be gathered on fewer atoms than ESR finds. A real centre that hops or tunnels between like distortions shows their average, and one on another of the host's sites may differ.", "approximate_point_group": "C1", "shells": [{"nucleus": "¹¹⁵In", "count": 1, "role": "the defect's own", "place_Å": "0.80 1.37 0.22", "from_the_nearest_atom_with_the_most_spin_Å": 3.82, "neighbours": "4 N at 2.10 to 2.12 Å", "spin_on_each_atom": {"HSE06": 0.0, "DD-PBE0": 0.0, "r²SCAN": 0.0, "PBEsol": 0.0, "PBEsol on the mesh": 0.0}, "isotropic_a_MHz": {"HSE06": -3.32, "DD-PBE0": -3.75, "r²SCAN": -5.65, "PBEsol": -9.26, "PBEsol on the mesh": -8.93}, "axial_b_MHz": {"HSE06": 0.33, "DD-PBE0": 0.31, "r²SCAN": 0.35, "PBEsol": 0.55, "PBEsol on the mesh": 0.26}, "principal_values_in_HSE06_MHz": [-3.87, -3.42, -2.66], "axis_of_b_in_HSE06": "-0.33 -0.59 0.74", "quadrupole_coupling_eQVzz/h_MHz": {"HSE06": -63.2, "DD-PBE0": -62.0, "r²SCAN": -60.3, "PBEsol": -59.0, "PBEsol on the mesh": -59.7}, "η_in_HSE06": 0.92}, {"nucleus": "⁹Be", "count": 1, "role": "the defect's own", "place_Å": "-0.80 -1.37 -0.22", "from_the_nearest_atom_with_the_most_spin_Å": 2.67, "neighbours": "3 N at 1.68 to 1.72 Å", "spin_on_each_atom": {"HSE06": 0.005, "DD-PBE0": 0.005, "r²SCAN": 0.001, "PBEsol": 0.003, "PBEsol on the mesh": 0.005}, "spin_in_its_sphere_in_HSE06": {"s": -0.001, "p": -0.002}, "isotropic_a_MHz": {"HSE06": 1.24, "DD-PBE0": 0.99, "r²SCAN": 1.47, "PBEsol": -0.23, "PBEsol on the mesh": -0.23}, "axial_b_MHz": {"HSE06": -0.54, "DD-PBE0": -0.5, "r²SCAN": -0.44, "PBEsol": -0.31, "PBEsol on the mesh": -0.36}, "principal_values_in_HSE06_MHz": [1.79, 1.77, 0.16], "axis_of_b_in_HSE06": "0.01 0.02 1.00", "quadrupole_coupling_eQVzz/h_MHz": {"HSE06": 2.13, "DD-PBE0": 2.11, "r²SCAN": 2.03, "PBEsol": 1.98, "PBEsol on the mesh": 2.0}, "η_in_HSE06": 0.01}, {"nucleus": "¹⁴N", "count": 1, "role": "the one with the most spin in HSE06", "place_Å": "-0.75 -1.32 2.45", "neighbours": "3 Ga at 1.94 Å", "spin_on_each_atom": {"HSE06": 0.799, "DD-PBE0": 0.766, "r²SCAN": 0.733, "PBEsol": 0.548, "PBEsol on the mesh": 0.594}, "spin_in_its_sphere_in_HSE06": {"s": 0.021, "p": 0.514}, "isotropic_a_MHz": {"HSE06": 30.7, "DD-PBE0": 27.7, "r²SCAN": 51.6, "PBEsol": 18.0, "PBEsol on the mesh": 19.0}, "core's_part_of_a_in_HSE06_MHz": -37.3, "axial_b_MHz": {"HSE06": 36.6, "DD-PBE0": 35.5, "r²SCAN": 34.3, "PBEsol": 25.0, "PBEsol on the mesh": 27.1}, "principal_values_in_HSE06_MHz": [104, -5.95, -5.94], "axis_of_b_in_HSE06": "0.00 -0.02 1.00", "quadrupole_coupling_eQVzz/h_MHz": {"HSE06": 4.51, "DD-PBE0": 4.28, "r²SCAN": 3.92, "PBEsol": 2.39, "PBEsol on the mesh": 2.79}, "η_in_HSE06": 0.01}, {"nucleus": "⁶⁹Ga", "count": 1, "place_Å": "0.89 -2.27 2.85", "from_the_nearest_atom_with_the_most_spin_Å": 1.94, "neighbours": "4 N at 1.93 to 1.95 Å", "spin_on_each_atom": {"HSE06": -0.005, "DD-PBE0": -0.005, "r²SCAN": -0.006, "PBEsol": -0.001, "PBEsol on the mesh": -0.001}, "spin_in_its_sphere_in_HSE06": {"s": -0.005, "p": -0.011, "d": 0.009}, "isotropic_a_MHz": {"HSE06": -96.4, "DD-PBE0": -92.4, "r²SCAN": -97.0, "PBEsol": -71.6, "PBEsol on the mesh": -74.7}, "axial_b_MHz": {"HSE06": -0.63, "DD-PBE0": -0.82, "r²SCAN": -0.4, "PBEsol": -1.38, "PBEsol on the mesh": -1.5}, "principal_values_in_HSE06_MHz": [-97.6, -95.9, -95.6], "axis_of_b_in_HSE06": "0.38 0.92 0.02", "quadrupole_coupling_eQVzz/h_MHz": {"HSE06": 14.2, "DD-PBE0": 14.0, "r²SCAN": 13.5, "PBEsol": 12.5, "PBEsol on the mesh": 12.9}, "η_in_HSE06": 0.17}, {"nucleus": "⁶⁹Ga", "count": 1, "place_Å": "-2.39 -2.28 2.84", "from_the_nearest_atom_with_the_most_spin_Å": 1.94, "neighbours": "4 N at 1.93 to 1.96 Å", "spin_on_each_atom": {"HSE06": -0.005, "DD-PBE0": -0.004, "r²SCAN": -0.006, "PBEsol": -0.001, "PBEsol on the mesh": -0.001}, "spin_in_its_sphere_in_HSE06": {"s": -0.005, "p": -0.01, "d": 0.009}, "isotropic_a_MHz": {"HSE06": -95.9, "DD-PBE0": -91.8, "r²SCAN": -96.3, "PBEsol": -70.9, "PBEsol on the mesh": -74.7}, "axial_b_MHz": {"HSE06": -0.61, "DD-PBE0": -0.8, "r²SCAN": -0.41, "PBEsol": -1.33, "PBEsol on the mesh": -1.52}, "principal_values_in_HSE06_MHz": [-97.1, -95.3, -95.2], "axis_of_b_in_HSE06": "-0.43 0.90 0.01", "quadrupole_coupling_eQVzz/h_MHz": {"HSE06": 14.5, "DD-PBE0": 14.3, "r²SCAN": 13.8, "PBEsol": 12.7, "PBEsol on the mesh": 13.1}, "η_in_HSE06": 0.2}, {"nucleus": "⁶⁹Ga", "count": 1, "place_Å": "-0.77 0.56 2.90", "from_the_nearest_atom_with_the_most_spin_Å": 1.94, "neighbours": "4 N at 1.91 to 1.94 Å", "spin_on_each_atom": {"HSE06": -0.005, "DD-PBE0": -0.004, "r²SCAN": -0.006, "PBEsol": -0.001, "PBEsol on the mesh": -0.001}, "spin_in_its_sphere_in_HSE06": {"s": -0.005, "p": -0.011, "d": 0.009}, "isotropic_a_MHz": {"HSE06": -95.1, "DD-PBE0": -91.2, "r²SCAN": -96.3, "PBEsol": -71.8, "PBEsol on the mesh": -74.6}, "axial_b_MHz": {"HSE06": -0.67, "DD-PBE0": -0.87, "r²SCAN": -0.54, "PBEsol": -1.5, "PBEsol on the mesh": -1.56}, "principal_values_in_HSE06_MHz": [-96.4, -94.8, -94.0], "axis_of_b_in_HSE06": "1.00 0.04 -0.07", "quadrupole_coupling_eQVzz/h_MHz": {"HSE06": 13.0, "DD-PBE0": 12.6, "r²SCAN": 12.0, "PBEsol": 10.4, "PBEsol on the mesh": 10.9}, "η_in_HSE06": 0.32}, {"nucleus": "¹⁴N", "count": 1, "place_Å": "0.84 -2.25 4.80", "from_the_nearest_atom_with_the_most_spin_Å": 2.99, "neighbours": "4 Ga at 1.95 Å", "spin_on_each_atom": {"HSE06": 0.044, "DD-PBE0": 0.048, "r²SCAN": 0.051, "PBEsol": 0.055, "PBEsol on the mesh": 0.056}, "spin_in_its_sphere_in_HSE06": {"s": 0.002, "p": 0.033}, "isotropic_a_MHz": {"HSE06": 4.29, "DD-PBE0": 3.89, "r²SCAN": 5.09, "PBEsol": 3.14, "PBEsol on the mesh": 3.06}, "core's_part_of_a_in_HSE06_MHz": -2.46, "axial_b_MHz": {"HSE06": 2.56, "DD-PBE0": 2.72, "r²SCAN": 2.91, "PBEsol": 2.92, "PBEsol on the mesh": 2.95}, "principal_values_in_HSE06_MHz": [9.41, 1.76, 1.72], "axis_of_b_in_HSE06": "0.41 -0.24 0.88", "quadrupole_coupling_eQVzz/h_MHz": {"HSE06": 0.23, "DD-PBE0": 0.26, "r²SCAN": 0.27, "PBEsol": 0.29, "PBEsol on the mesh": 0.28}, "η_in_HSE06": 0.49}, {"nucleus": "¹⁴N", "count": 1, "place_Å": "-2.35 -2.25 4.80", "from_the_nearest_atom_with_the_most_spin_Å": 2.98, "neighbours": "4 Ga at 1.95 to 1.96 Å", "spin_on_each_atom": {"HSE06": 0.044, "DD-PBE0": 0.047, "r²SCAN": 0.05, "PBEsol": 0.053, "PBEsol on the mesh": 0.057}, "spin_in_its_sphere_in_HSE06": {"s": 0.002, "p": 0.033}, "isotropic_a_MHz": {"HSE06": 4.12, "DD-PBE0": 3.7, "r²SCAN": 4.83, "PBEsol": 2.87, "PBEsol on the mesh": 3.2}, "core's_part_of_a_in_HSE06_MHz": -2.43, "axial_b_MHz": {"HSE06": 2.53, "DD-PBE0": 2.68, "r²SCAN": 2.84, "PBEsol": 2.82, "PBEsol on the mesh": 3.0}, "principal_values_in_HSE06_MHz": [9.18, 1.61, 1.57], "axis_of_b_in_HSE06": "-0.41 -0.25 0.88", "quadrupole_coupling_eQVzz/h_MHz": {"HSE06": 0.23, "DD-PBE0": 0.25, "r²SCAN": 0.26, "PBEsol": 0.28, "PBEsol on the mesh": 0.28}, "η_in_HSE06": 0.33}], "agreement_between_methods": {"about": "Each is against HSE06. The overlap is 1 − Σ|s − s′|/Σ(|s| + |s′|) over all atoms, and is 1 where their spins are the same. The counts and the mean are over the shells above that have a principal value of 5 MHz or more in HSE06, and the mean is of the changes' sizes, in the principal value whose axis lies nearest to that of HSE06's largest.", "DD-PBE0": {"overlap_of_the_atoms'_spins": 0.97, "shells_with_the_same_sign_of_a": "6 of 6", "same_strongest_shell": true, "mean_change_in_the_largest_principal_value_percent": 3}, "r²SCAN": {"overlap_of_the_atoms'_spins": 0.93, "shells_with_the_same_sign_of_a": "6 of 6", "same_strongest_shell": true, "mean_change_in_the_largest_principal_value_percent": 8}, "PBEsol": {"overlap_of_the_atoms'_spins": 0.76, "shells_with_the_same_sign_of_a": "6 of 6", "same_strongest_shell": false, "mean_change_in_the_largest_principal_value_percent": 19}}, "host_crystal": {"space_group": "P6_3mc", "primitive_cell_Å": ["3.1839 0.0000 0.0000", "-1.5920 2.7574 0.0000", "0.0000 0.0000 5.1846"], "supercell_matrix": [[3, -1, 1], [-2, -3, 2], [1, -2, -2]], "nearest_image_Å": 12.6}, "run_times": ["a rough start in PBEsol or PBEsol+U, an HSE06 relaxation, and the couplings in HSE06 and then in the three other methods, and in PBEsol on a mesh, in VASP (156 atoms): 14,292 s on 32 vCPUs (AMD EPYC)."]}